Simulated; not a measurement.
{"formula": "Bi2Te2Se", "space_group": "R-3m", "property": "point defect", "of": {"defect": "interstitial H"}, "method": {"name": "DD-RSH-CAM supercell at one k-point, with the atoms held where r²SCAN+rVV10 left them after a search in PBEsol, and corrected for its size", "program": "VASP 6.6.1, with our DFT code for the band gap and the permittivities, and pydefect 0.10.1 for the correction", "known_error": "Hydrogen's levels were 0.13 eV from measured ones on average in eight semiconductors."}, "notes": ["Charges from +1 to −1 were calculated, in a supercell of 50 atoms whose images lie 11.4 Å apart. There, at one mean-value k-point, away from Γ, VASP relaxed twelve defect structures with PBEsol, and then, with r²SCAN+rVV10, the best at each charge that the defect held. A relaxation stops, often at its first step in the second functional, once it is predicted to gain under 4 meV more in the first or 8 meV in the second, and that gain is counted. One that runs out of steps may have up to 50 meV left. The size correction (after Kumagai and Oba) uses a static permittivity of 18 to 83 by axis.", "Only its likeliest places were calculated, so a lower one may have been missed. Only the nearest neighbours are listed, so longer bonds may be left out.", "A shallow level's depth isn't the hybrid's own, since the model takes its mass and permittivity from the study in r²SCAN.", "The remaining notes are on the crystal's structure and ground state.", "The ground state's two gaps alone don't show whether spin–orbit coupling has inverted the bands.", "Without spin–orbit coupling, the gap in r²SCAN+rVV10 of a compound of Pb, Bi or Po can be far wider than the real one, as it is in PbTe and Bi₂Te₃.", "With spin–orbit coupling a gap in r²SCAN+rVV10 is usually too narrow, unless the bands are inverted, so it needn't be nearer the real one than the gap without."], "structure": {"cell": {"a": 4.303, "c": 30.935}, "sites": [["Bi", "6c", 0, 0, 0.3931], ["Te", "6c", 0, 0, 0.2168], ["Se", "3a", 0, 0, 0]], "relaxed_in": "r²SCAN+rVV10", "starting_structure": "a calculated one from the Materials Project"}, "values": {"host_band_gap_eV": 0.58, "stable_charges": [1, 0], "transition_levels": [{"charges": "+1/0", "above_valence_band_eV": 0.58, "below_conduction_band_eV": 0.0, "kind": "shallow donor"}]}, "ground_state": {"method": "r²SCAN+rVV10", "program": "our DFT code", "energy_above_hull_meV_per_atom": 0, "magnetic_order": "none"}, "notes_on_the_results": {"notes": ["VASP then ran DD-RSH-CAM on three of the defect's structures and on the perfect cell, with the atoms held. Those are the states that were stable in r²SCAN or might become so, and the hybrid hasn't tested any other charge. The valence-band top is the perfect cell's highest level, moved by r²SCAN's step from its k-point to the true top, and the gap of 0.6 eV is DD-RSH-CAM's by our DFT code. These values leave out spin–orbit coupling, which narrows the ground state's gap by 0.31 eV. DD-RSH-CAM's share of exact exchange falls from 100% at short range to 5% at long range, which is the inverse of the crystal's electronic permittivity, and is half way between at 0.4 Å.", "As the Fermi level rises through the gap, the defect's charge goes from +1 to 0. (+1/0) is shallow: no deeper state of its electron was found, and a hydrogen-like model with a calculated band mass of 0.14 free-electron masses binds it by under 0.01 eV. No negative state was found to be stable in the gap (though the crossing (+1/−1) lies only 0.28 eV inside the conduction band).", "Counting from the valence-band top, the study from r²SCAN+rVV10's energies, in HSE06's gap of 0.7 eV, has (+1/0) shallow, under 0.01 eV from the conduction-band bottom by a hydrogen-like model.", "At a charge of +1, it has 1 Te at 1.76 Å.", "In DD-RSH-CAM some of the charge is in a band at a charge of 0, so that state is left out.", "These further numbers aren't settled. A state at a charge of 0 isn't counted, since some of the charge is in a band. If it is counted, then by DD-RSH-CAM's own states, at +1, 0 and −1, (+1/0) lies 0.34 eV inside the conduction band. The energy of so spread an electron depends on the cell. At its one k-point, the perfect crystal's lowest empty level lies 0.50 eV above the conduction-band bottom, and the electron gains up to 0.08 eV by exchange with itself."]}, "run_times": {"this_property": ["Our DFT code, r²SCAN DFPT permittivity and Born charges with their ground state (5 atoms, 338 k-points, further k-points of its own for the field's response): 45 s on 16 vCPUs (AMD EPYC).", "Our DFT code, RPA@r²SCAN dielectric matrix at one q-point with its ground state (5 atoms, 4 k-points, 690 empty bands, 150 eV screening cutoff): 8 s on 16 vCPUs (AMD EPYC).", "Our DFT code, DD-RSH-CAM single point (5 atoms, 100 k-points): 11 min on 16 vCPUs (AMD EPYC).", "Our DFT code, DD-RSH-CAM's screened stand-in single point with band energies (5 atoms, 100 k-points, bands at 3 k-points): 10 min on 16 vCPUs (AMD EPYC).", "Our DFT code, r²SCAN single point, 2 runs (5 atoms): 3 s (64 k-points) and 4 s (338 k-points) on 4 vCPUs (AMD EPYC).", "Our DFT code, r²SCAN single point with band energies, 3 runs (5 atoms): from 6 s (147 k-points, bands at 3 k-points) to 7 s (147 k-points, bands at 88 k-points) on 4 vCPUs (AMD EPYC), summing to 19 s.", "Our DFT code, HSE06 single point with band energies (5 atoms, 100 k-points, bands at 4 k-points): 6.5 min on 16 vCPUs (AMD EPYC).", "Our DFT code, r²SCAN DFPT Γ-point phonons, permittivity and Born charges with their ground state (5 atoms, 338 k-points, further k-points of its own for the field's response): 79 s on 16 vCPUs (AMD EPYC).", "pydefect, finite-size charge corrections, 14 runs: 2 to 4 s each on 4 vCPUs, summing to 36 s.", "Its runs, timed or not, include those on the perfect crystal, and the semilocal search for the defect's structures."]}}